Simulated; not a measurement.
{"formula": "YAgTeSe", "space_group": "P2_1", "property": "orbital make-up of the electronic states", "method": {"name": "r²SCAN+rVV10, with Löwdin's projections of the states", "program": "our DFT code", "known_error": "In our tests on 61 crystals, our DFT code and VASP agreed within 0.05 eV on a centre and 1 point on a share nine times in ten, but another choice of orbitals often changes a share by 10 to 60% of itself, and typically moves a centre by 0.1 eV, or by 0.3 for an early metal's d and 0.7 for a metal's p."}, "notes": ["Our DFT code projects the states on free atoms' orbitals, made orthogonal by Löwdin's method, and our own script averages over energy, so counts and shares are approximate.", "A shell's centre is the mean energy of the middle 80% of its filled states, over all its element's atoms, and its marks are the means around their 10% and 90% points. Its count includes its share of the bonds, so a formally empty shell has one too.", "Energies are from the valence-band top, and states are counted down to −12 eV, or −17 for Y 4d, Te 5s, Te 5p and Se 4p. A shell may have gaps between its marks, so its centre is a mean and needn't be a level. Weight in a distant band can pull a mark far out, and the centre too.", "The shares of the highest filled and the lowest empty state are means over any states that are degenerate with them. Those within 0.3 eV can differ, since a flatter band nearby can outweigh that state.", "The rest of the states lies in shells that aren't named, such as most elements' outer s, or in no orbital, as between the atoms. At the lowest empty state it is so large that the named shells are a poor description. Most metals' empty p shells aren't projected on, so their neighbours' counts and shares take in part of that weight.", "The d shell of Y is wide enough to take in part of the neighbours' states, so its weight in the filled states can be too high.", "These states are calculated without spin–orbit coupling, which would split Se 4p and Te 5p.", "The remaining notes are on the crystal's structure and ground state.", "r²SCAN+rVV10 puts Cu's and Ag's filled d levels too high, so such a compound's gap is typically 0.6 to 1.1 eV too narrow, and can close."], "structure": {"cell": {"a": 4.435, "b": 6.944, "c": 6.935, "beta": 91.11}, "sites": [["Ag", "2a", 0.0024, 0, 0.2471], ["Y", "2a", 0.2107, 0.4832, 0.2757], ["Te", "2a", 0.2921, 0.1963, 0.9476], ["Se", "2a", 0.2717, 0.7889, 0.546]], "relaxed_in": "r²SCAN+rVV10", "starting_structure": "a calculated one from the Open Quantum Materials Database"}, "values": {"filled_shells": {"Ag 4d": {"electrons_per_atom": 9.9, "centre_eV": -4.21, "lower_mark_eV": -4.9, "upper_mark_eV": -2.6}, "Y 4d": {"electrons_per_atom": 1.8, "centre_eV": null, "lower_mark_eV": null, "upper_mark_eV": -1.4}, "Te 5s": {"electrons_per_atom": 1.7, "centre_eV": -11.18, "lower_mark_eV": -11.5, "upper_mark_eV": -9.3}, "Te 5p": {"electrons_per_atom": 4.7, "centre_eV": -2.63, "lower_mark_eV": -4.8, "upper_mark_eV": -0.9}, "Se 4p": {"electrons_per_atom": 4.8, "centre_eV": -3.23, "lower_mark_eV": -4.9, "upper_mark_eV": -1.3}}, "shares_within_0.3_eV_of_the_valence_band_top_percent": {"Te 5p": 67, "Se 4p": 13, "Ag 4d": 11, "Y 4d": 4, "the rest": 4}, "shares_within_0.3_eV_of_the_conduction_band_bottom_percent": {"Y 4d": 66, "Se 4p": 3, "Te 5p": 3, "Te 5s": 2, "Ag 4d": 1, "the rest": 25}, "shares_of_the_highest_filled_state_percent": {"Te 5p": 70, "Se 4p": 13, "Ag 4d": 11, "Y 4d": 3, "the rest": 3}, "shares_of_the_lowest_empty_state_percent": {"Y 4d": 46, "Te 5s": 5, "Te 5p": 5, "Se 4p": 3, "Ag 4d": 1, "the rest": 40}}, "ground_state": {"method": "r²SCAN+rVV10", "program": "our DFT code", "energy_above_hull_meV_per_atom": 48, "magnetic_order": "none"}, "notes_on_the_results": {"notes": ["Part of Y 4d lies far down, among the s bands, which pull its lower mark down to −10.3 eV, and can pull its centre too, which comes out at −3.58 eV, so neither is given as a value."]}, "run_times": {"this_property": ["Our DFT code, r²SCAN+rVV10 single point with density of states (8 atoms, 96 k-points, 832-point k-mesh for the density of states): 61 s on 16 vCPUs (AMD EPYC)."]}}